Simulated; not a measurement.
{"formula": "UP2S7", "space_group": "Fddd", "property": "surface energy and band edges", "of": {"face": "(1 1 3)", "termination": "half a plane of S, with S at 0.33 Å, half a plane of S at 0.60 Å and PS at 0.79 Å beneath it as cut"}, "method": {"name": "r²SCAN+rVV10 on a slab, with HSE06 for the band edges that are marked so", "program": "dft", "known_error": "Magnets with a gap are untested, and on ten faces of other crystals ionisation energies were on average 0.8 eV too low in r²SCAN and 0.4 eV off in HSE06, and up to 1.7 and 1.1 too low."}, "notes": ["Its f electrons can settle in other orbitals than the crystal's, which isn't checked directly. In our tests that moved a metal's surface energy by about 0.1 J/m², and made an oxide's far too high.", "The band edges are the crystal's own, and leave out the face's states in the gap.", "The moments are sizes, for each element's outermost atoms, however deep those lie. Each is within a sphere whose radius is about 0.4 of its atom's shortest bond, so a change in that bond at the face changes the value by that alone.", "The cut isn't flat, but goes round some atoms.", "The cut breaks 2.4 P–S (2.00 to 2.12 Å) and 1.2 U–S (2.93 Å) bonds per nm², for the two new faces together.", "The slab's atoms weren't shaken in DFT, so any distortion that orders the orbitals at the face may have been missed. In our tests with a U on six faces whose ions have a choice of orbitals, shaking lowered two surface energies, by 12 and 23%.", "The slab is bare and stoichiometric. A learned potential (PET-OMat) chose its cut and starting positions, from which r²SCAN+rVV10 relaxed it, with its middle held. A reconstruction may have been missed.", "The remaining notes are on the crystal's structure and ground state.", "A partly filled 5f shell has several states in r²SCAN, and a calculation can end in one that is up to 0.1 eV per atom above the lowest, with another gap and another ranking of the magnetic orders.", "The ground state's moments on uranium are the spins alone, without the orbital moments that spin–orbit coupling brings. The real moments on uranium, and their order, may be quite different, or they may vanish.", "r²SCAN puts the filled 5f levels of uranium too high and the empty ones too low, so the real gap may be much wider than r²SCAN's.", "With spin–orbit coupling a gap in r²SCAN+rVV10 is usually too narrow, so it needn't be nearer the real one than the gap without.", "r²SCAN+rVV10 can choose the wrong magnetic order, or give one to a crystal that really has none."], "caution": "Some of these results are doubtful; see the notes after them.", "structure": {"origin_choice": 2, "cell": {"a": 8.973, "b": 15.101, "c": 30.355}, "sites": [["U", "16g", 0.125, 0.125, 0.0137], ["P", "32h", 0.1166, 0.3188, 0.0692], ["S", "16f", 0.125, 0.4027, 0.125], ["S", "32h", 0.0352, 0.2773, 0.4232], ["S", "32h", 0.0662, 0.0063, 0.9431], ["S", "32h", 0.0879, 0.3427, 0.73]], "relaxed_in": "r²SCAN+rVV10", "starting_structure": "a measured one from the Crystallography Open Database", "slab": {"atoms": 120, "thickness_A": 18.4, "surface_cell": {"a": 8.78, "b": 19.18, "gamma": 84.3}}}, "values": {"surface_energy_J_per_m2": 0.5, "ionisation_energy_eV": 6.36, "electron_affinity_eV": 5.67, "ionisation_energy_hse06_eV": 7.3, "electron_affinity_hse06_eV": 4.82, "gap_at_face_eV": 0.22, "empty_surface_states_below_conduction_bottom_eV": 0.47, "tensile_surface_stress_averaged_over_directions_N_per_m": 0.2, "outer_atoms_move_out_from_slab_middle_A": {"S": -0.27}, "moment_within_spheres_of_topmost_atoms_μB": {"U": 0.04}, "their_moment_within_spheres_in_the_crystal_μB": {"U": 1.9}}, "ground_state": {"method": "r²SCAN+rVV10", "program": "dft", "energy_above_hull_meV_per_atom": 0, "magnetic_order": "ferromagnetic", "kind_of_order_is_decided_in_this_method": false}, "notes_on_the_results": {"notes": ["Relaxing moves S atoms by up to 1.2 Å, so the values are of a face that has rearranged, and may no longer end as it was cut.", "The slab was started in the crystal's magnetic order, and no other was tried at the face. Some U atoms near a face lost over 1.5 μB. That may be real, but the run may also have settled in a higher state, which would make its values false.", "The values leave out spin–orbit coupling, which takes the crystal's gap from 0.69 to 0.53 eV, and can move both band edges.", "The remaining notes are on the crystal's structure and ground state.", "The magnetic order is undecided, since the lowest states are too close to rank with confidence.", "The gap depends on the order: in r²SCAN+rVV10 and on the same k-points, another state, with opposed spins and no net moment, has a gap that is 0.07 eV wider.", "The ground state's band edges weren't searched for again with spin–orbit coupling, so its gap with that may be too wide."]}, "run_times": {"this_property": ["The learned potential PET-OMat, first guess at the structure, which DFT may not use (40 atoms): 9 s on 4 vCPUs (Intel Xeon).", "The learned potential PET-OMat, screening and relaxations of candidate slabs, 4 runs: from 1.9 min (at most 96 atoms, 1 face) to 17 min (at most 200 atoms, 9 faces) on 16 vCPUs, summing to 24 min.", "r²SCAN+rVV10 relaxation in a fixed cell, 12 runs (spin-polarised, cell with vacuum): from 1.8 min (40 atoms, 9 k-points, 8 steps) to 30 min (120 atoms, 6 k-points, 11 steps) on 16 vCPUs, summing to 1.9 h.", "r²SCAN+rVV10 single point, 21 runs (spin-polarised): from 42 s (40 atoms, 4 k-points, cell with vacuum) to 14 min (120 atoms, 8 k-points, cell with vacuum) on 16 vCPUs, summing to 71 min.", "r²SCAN+rVV10 single point with band energies, 7 runs (spin-polarised): from 16 s (40 atoms, 9 k-points, bands at 1 k-point) to 21 min (120 atoms, 8 k-points, bands at 17 k-points, cell with vacuum) on 16 vCPUs, summing to 53 min.", "HSE06 single point, with its SCF unconverged, 4 runs (spin-polarised): from 4.3 min (40 atoms, 9 k-points) to 36 min (80 atoms, 4 k-points, cell with vacuum) on 32 vCPUs (Intel Xeon), summing to 88 min.", "HSE06 single point, with its SCF unconverged (40 atoms, 4 k-points, spin-polarised, cell with vacuum): 7.3 min on 16 vCPUs (Intel Xeon).", "HSE06 single point, 3 runs (spin-polarised): from 11 min (40 atoms, 9 k-points) to 4.8 h (80 atoms, 2 k-points, cell with vacuum) on 32 vCPUs, summing to 5.2 h.", "HSE06 single point, 2 runs (40 atoms, 4 k-points, spin-polarised, cell with vacuum): 2.6 to 3.5 h each on 16 vCPUs (Intel Xeon).", "PBEsol+U single point, 2 runs (40 atoms, 3 k-points, spin-polarised): 27 to 81 s each on 4 vCPUs (AMD EPYC).", "PBEsol+U search for the lowest filling of the orbitals (40 atoms, 3 k-points, spin-polarised, light settings): 4.3 min on 4 vCPUs (AMD EPYC).", "HSE06 single point, out of memory, 2 runs (80 atoms, 4 k-points, spin-polarised, cell with vacuum): 15 to 36 s each on 16 vCPUs (Intel Xeon).", "Together these used 384 vCPU-hours.", "These runs were for 6 cuts of its faces together."]}}